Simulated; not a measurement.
{"formula": "Cs2UF8", "space_group": "Imm2", "property": "spin–orbit splittings at the band edges", "method": {"name": "r²SCAN with spin–orbit coupling", "program": "dft", "known_error": "In our tests on 11 semiconductors with no atom heavier than tellurium, r²SCAN's split-off energies were typically 5% under the measured ones (in Carrier and Wei, arXiv:cond-mat/0403409), while its gaps are usually too narrow, and its spin splittings have had only one test against measurement (Sakano et al., arXiv:1205.3005)."}, "notes": ["The bands, and so the gap, were made self-consistent with spin–orbit coupling, with no atom moved.", "Coordinates of k are in the reciprocal axes of the conventional cell.", "The remaining notes are on the crystal's structure and ground state.", "In our tests against measurement, r²SCAN bound uranium's fluorides and chlorides too strongly, by 0.06 to 0.24 eV per atom, and most at its highest valences.", "Where empty 5f levels set the gap, that in r²SCAN can be far narrower than a hybrid functional's, and we haven't tested it against measurement.", "With spin–orbit coupling a gap in r²SCAN is usually too narrow, so it needn't be nearer the real one than the gap without."], "caution": "The crystal's structure or ground state is in some doubt; see the notes after the results.", "values": {"r²SCAN_gap_without_the_coupling_eV": 3.26, "r²SCAN_gap_with_the_coupling_eV": 2.73, "valence_top_at": "zone-boundary point k = (0, 0.5, 0.5)", "conduction_bottom_at": "zone-boundary point k = (0.5, 0.5, 0.5)", "valence_spin_splitting_meV": 0, "valence_spin_splitting_coefficient_α_eV_Å": "under 0.05", "conduction_spin_splitting_meV": 8}, "structure": {"cell": {"a": 6.333, "b": 13.116, "c": 5.295}, "sites": [["Cs", "4d", 0, 0.3173, 0], ["U", "2a", 0, 0, 0.1441], ["F", "4c", 0.2655, 0, 0.3812], ["F", "4d", 0, 0.1414, 0.3572], ["F", "8e", 0.202, 0.0975, 0.9343]], "relaxed_in": "r²SCAN", "starting_structure": "a guess, made by putting other elements into another crystal's structure, and relaxing or resizing it with learned potentials"}, "ground_state": {"method": "r²SCAN", "program": "dft", "energy_above_hull_meV_per_atom": 0, "magnetic_order": "none"}, "notes_on_the_results": {"notes": ["Without the coupling, neither edge is a threefold level that lies clear of the other bands, so no split-off energy is given.", "Spins at the valence edge: the band's two branches lie within 1 meV of each other. Near the zone-boundary point k = (0, 0.5, 0.5) they have no splitting that is linear in k, or one with a coefficient under 0.05 eV Å. The fit gives about 0.025, which is too small to be resolved here.", "Spins at the conduction edge: the band's two branches lie 8.1 meV apart. The edge is a valley away from the k-points at which time reversal makes them meet, so it has no linear coefficient.", "The remaining notes are on the crystal's structure and ground state.", "The crystal's relaxation moved far from the starting structure."]}, "run_times": {"this_property": ["r²SCAN+SOC single point with band energies (11 atoms, 48 k-points, with a search for the band edges over many further k-points): 54 s on 16 vCPUs (Intel Xeon)."]}}